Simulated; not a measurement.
{"formula": "Hf2V4Si3C3", "space_group": "C2/c", "property": "plasma frequency and Fermi velocity", "method": {"name": "r²SCAN", "program": "The DFT code and BoltzTraP2 26.3.1", "known_error": "In our tests on 28 metals, its plasma frequencies missed the measured ones by 13% in the median and were mostly too high, most of all in the magnets Fe and FeSn, at 1.7 and 2.6 times the measured."}, "notes": ["BoltzTraP2 interpolated the bands from 4460 irreducible k-points. The sums over the Fermi surface are at 300 K, without spin–orbit coupling. The plasma frequency is Drude's, unscreened. All electrons are taken to have one mean free path λ, which isn't calculated. Correlations that make electrons heavier are left out.", "These are the figures of the magnetic order that is given, and can change much with that order."], "caution": "The crystal's structure or ground state is in some doubt; see the notes after the results.", "values": {"plasma_frequency_eV": 2.08, "rms_fermi_velocity_1e5_m_per_s": 1.94, "resistivity_times_mean_free_path_1e-16_ohm_m2": 25.2, "lowest_plasma_frequency_eV": 1.59, "highest_plasma_frequency_eV": 2.39, "resistivity_times_mean_free_path_along_best_axis_1e-16_ohm_m2": 20.3, "resistivity_times_mean_free_path_along_worst_axis_1e-16_ohm_m2": 38.2}, "structure": {"cell": {"a": 8.975, "b": 5.181, "c": 12.979, "beta": 103.72}, "sites": [["Hf", "8f", 0.0417, 0.0809, 0.885], ["V", "8f", 0.1117, 0.4108, 0.083], ["V", "8f", 0.2243, 0.4203, 0.4169], ["Si", "4e", 0, 0.4517, 0.25], ["Si", "8f", 0.2306, 0.1446, 0.2506], ["C", "4c", 0.25, 0.25, 0], ["C", "8f", 0.0848, 0.2538, 0.4999]], "relaxed_in": "r²SCAN", "starting_structure": "a calculated one from the Open Quantum Materials Database"}, "ground_state": {"method": "r²SCAN", "program": "dft", "energy_above_hull_meV_per_atom": 82, "magnetic_order": "antiferromagnetic", "kind_of_order_is_decided_in_this_method": false}, "notes_on_the_results": {"notes": ["The plasma frequency is 2.39 eV along b, 2.17 at 3° from the normal to the bc plane and 1.59 at 3° from c, with a root mean square of 2.08. On their own k-mesh, these sums have 0.53 states per eV and atom at the Fermi level.", "The resistivity times λ is 20.3 × 10⁻¹⁶ Ω m² along b, 22.8 at 7° from a and 38.2 at 7° from the normal to the ab plane, with a harmonic mean of 25.2.", "The remaining notes are on the crystal's structure and ground state.", "The magnetic order is undecided, since the lowest states are too close to rank with confidence. DFT often gives a metal weak moments that the real one lacks, so this one's may not be real."]}, "run_times": {"this_property": ["r²SCAN single point with band energies, 20 runs (24 atoms, 300 k-points, spin-polarised): from 2.0 min (bands at 320 k-points) to 11 min (bands at 496 k-points) on 16 vCPUs, summing to 1.7 h.", "BoltzTraP2, band interpolation and Boltzmann transport, 4 runs (24 atoms, 20 bands): from 5 s (82 irreducible k-points) to 12 s (1,469 irreducible k-points) on 4 vCPUs (AMD EPYC), summing to 27 s.", "BoltzTraP2, band interpolation and Boltzmann transport (24 atoms, 20 bands, 4,460 irreducible k-points): 76 s on 32 vCPUs (AMD EPYC).", "Together these used 28 vCPU-hours."]}}